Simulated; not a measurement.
{"formula": "Ga2SiSe", "space_group": "I-42d", "property": "point defect", "of": {"defect": "interstitial H"}, "method": {"name": "DD-RSH-CAM supercell at one k-point, with the atoms held where r²SCAN left them after a search in PBEsol, and corrected for its size", "program": "VASP 6.6.1, with our DFT code for the band gap and the permittivities, and pydefect 0.10.1 for the correction", "known_error": "Hydrogen's levels were 0.13 eV from measured ones on average in eight semiconductors."}, "notes": ["Charges from +1 to −1 were calculated, in a supercell of 48 atoms whose images lie 10.7 Å apart. There, at one mean-value k-point, away from Γ, VASP relaxed twelve defect structures with PBEsol, and then, with r²SCAN, the best at each charge that the defect held. A relaxation stops, often at its first step in the second functional, once it is predicted to gain under 4 meV more in the first or 8 meV in the second, and that gain is counted. One that runs out of steps may have up to 50 meV left. The size correction (after Kumagai and Oba) uses a static permittivity of 14.1 to 14.6 by axis.", "Only its likeliest places were calculated, so a lower one may have been missed. Only the nearest neighbours are listed, so longer bonds may be left out.", "The remaining notes are on the crystal's structure and ground state.", "The gap in r²SCAN is typically 20 to 30% too narrow, by our tests."], "values": {"host_band_gap_eV": 1.83, "stable_charges": [1, -1], "transition_levels": [{"charges": "+1/-1", "above_valence_band_eV": 1.18, "below_conduction_band_eV": 0.64}]}, "structure": {"cell": {"a": 5.679, "c": 11.481}, "sites": [["Ga", "8d", 0.2233, 0.25, 0.125], ["Si", "4a", 0, 0, 0], ["Se", "4b", 0, 0, 0.5]], "relaxed_in": "r²SCAN", "starting_structure": "a calculated one from the Alexandria database"}, "ground_state": {"method": "r²SCAN", "program": "our DFT code", "energy_above_hull_meV_per_atom": 37, "magnetic_order": "none"}, "notes_on_the_results": {"notes": ["VASP then ran DD-RSH-CAM on two of the defect's structures and on the perfect cell, with the atoms held. Those are the states that were stable in r²SCAN or might become so, and the hybrid hasn't tested any other charge. The valence-band top is the perfect cell's highest level, moved by r²SCAN's step from its k-point to the true top, and the gap of 1.8 eV is DD-RSH-CAM's by our DFT code. DD-RSH-CAM's share of exact exchange falls from 100% at short range to 9% at long range, which is the inverse of the crystal's electronic permittivity, and is half way between at 0.4 Å.", "As the Fermi level rises through the gap, the defect's charge goes from +1 to −1. (+1/−1) lies 1.18 eV above the valence-band top and 0.64 eV below the conduction-band bottom. It takes more than one electron at once (negative U), and there the charge 0 lies 0.63 eV higher by a hydrogen-like estimate.", "Counting from the valence-band top, the study from r²SCAN's energies, in HSE06's gap of 1.8 eV, has (+1/−1) at 1.05 eV. That puts (+1/−1) 0.71 eV below HSE06's conduction-band bottom.", "At a charge of +1, it has 1 Si at 1.55 Å and 1 Ga at 1.72 Å. At a charge of −1, it has 2 Ga at 1.73 to 1.83 Å."]}, "run_times": {"this_property": ["Our DFT code, r²SCAN DFPT permittivity and Born charges with their ground state (8 atoms, 147 k-points, further k-points of its own for the field's response): 35 s on 16 vCPUs (AMD EPYC).", "Our DFT code, RPA@r²SCAN dielectric matrix at one q-point with its ground state (8 atoms, 4 k-points, 772 empty bands, 150 eV screening cutoff): 13 s on 16 vCPUs (AMD EPYC).", "Our DFT code, DD-RSH-CAM single point (8 atoms, 75 k-points): 35 s on 16 vCPUs (AMD EPYC).", "Our DFT code, DD-RSH-CAM's screened stand-in single point with band energies (8 atoms, 75 k-points, bands at 2 k-points): 48 s on 16 vCPUs (AMD EPYC).", "Our DFT code, r²SCAN single point (8 atoms, 75 k-points): 6 s on 4 vCPUs (AMD EPYC).", "Our DFT code, HSE06 single point with band energies (8 atoms, 75 k-points, bands at 2 k-points): 37 s on 16 vCPUs (AMD EPYC).", "Our DFT code, r²SCAN single point with band energies (8 atoms, 5×5×5 k-mesh, bands at 4 k-points): 9 s on 4 vCPUs (AMD EPYC).", "Our DFT code, r²SCAN DFPT Γ-point phonons, permittivity and Born charges with their ground state (8 atoms, 147 k-points, further k-points of its own for the field's response): 42 s on 16 vCPUs (AMD EPYC).", "pydefect, finite-size charge corrections, 14 runs: 1 to 3 s each on 4 vCPUs (AMD EPYC), summing to 28 s.", "Its runs, timed or not, include those on the perfect crystal, and the semilocal search for the defect's structures."]}}